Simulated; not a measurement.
{"formula": "CsMgCo2Br8", "space_group": "P-1", "property": "orbital make-up of the electronic states", "method": {"name": "r²SCAN+U+rVV10 (U = 2.3 eV on Co), with Löwdin's projections of the states", "program": "our DFT code", "known_error": "In our tests on eleven compounds of Cr to Ni, VASP's U, which acts on other orbitals than our DFT code's, gave the d states 1 to 9 points more of the valence edge, in one made the lowest empty state another band's, and moved the d states' centre up by up to 0.4 eV and the anion's p down by up to 0.6 in the five where those were compared, while another choice of orbitals often changes a share by 10 to 60% of itself."}, "notes": ["Our DFT code projects the states on free atoms' orbitals, made orthogonal by Löwdin's method, and our own script averages over energy, so counts and shares are approximate.", "A shell's centre is the mean energy of the middle 80% of its filled states, over all its element's atoms, and its marks are the means around their 10% and 90% points. Its count includes its share of the bonds, so a formally empty shell has one too.", "Energies are from the Fermi level, and states are counted down to −12 eV, or −17 for Cs 5p and Br 4p. A shell may have gaps between its marks, so its centre is a mean and needn't be a level. Weight in a distant band can pull a mark far out, and the centre too.", "The U lowers the filled states of the shell that it acts on and raises the empty ones, so these figures depend on its size.", "Densities of states are of both spins, and are converged to about 5%, except beside narrow peaks and in dips. Those at the Fermi level are averaged over about 0.1 eV, so beside a steep edge they take in its tail.", "The empty d shell of Cs isn't projected on, though those of Ca, Sr and Ba are. So the other atoms' figures take in part of that weight, and can read up to about a fifth higher than they would beside one of those three.", "The rest of the states lies in shells that aren't named, such as most elements' outer s, or in no orbital, as between the atoms. Most metals' empty p shells aren't projected on, so their neighbours' counts and shares take in part of that weight.", "These states are calculated without spin–orbit coupling, which would split Br 4p and Cs 5p.", "The remaining notes are on the crystal's structure and ground state.", "r²SCAN+U+rVV10 can choose the wrong magnetic order, or give one to a crystal that really has none."], "caution": "The crystal's structure or ground state is in some doubt; see the notes after the results.", "values": {"filled_shells": {"Cs 5p": {"electrons_per_atom": 6.0, "centre_eV": -6.64, "lower_mark_eV": -6.7, "upper_mark_eV": -6.5}, "Co 3d": {"electrons_per_atom": 7.2, "centre_eV": -3.41, "lower_mark_eV": -5.0, "upper_mark_eV": -0.8}, "Br 4p": {"electrons_per_atom": 5.5, "centre_eV": -1.6, "lower_mark_eV": -3.5, "upper_mark_eV": -0.4}}, "states_at_the_fermi_level_per_eV_per_atom": 0.73, "mean_states_per_eV_per_atom_in_ranges_from_the_fermi_level": {"−1.5 to 0 eV": 1.41, "−0.3 to 0 eV": 1.16, "0 to 0.3 eV": 0.29, "0 to 1.5 eV": 0.057}, "shares_at_the_fermi_level_percent": {"Br 4p": 84, "Co 3d": 15, "the rest": 1}, "states_at_the_fermi_level_per_eV_per_atom_of_its_element": {"Co 3d": 0.68, "Br 4p": 0.91}}, "structure": {"cell": {"a": 6.609, "b": 6.632, "c": 10.073, "alpha": 71.04, "beta": 71.58, "gamma": 60.2}, "sites": [["Cs", "1a", 0, 0, 0], ["Mg", "1h", 0.5, 0.5, 0.5], ["Co", "2i", 0.2408, 0.251, 0.2599], ["Br", "2i", 0.1262, 0.4295, 0.6616], ["Br", "2i", 0.2222, 0.8776, 0.333], ["Br", "2i", 0.3128, 0.3435, 0.0063], ["Br", "2i", 0.4316, 0.7782, 0.6668]], "relaxed_in": "r²SCAN+U+rVV10 (U = 2.3 eV on Co)", "starting_structure": "a calculated one from the Alexandria database"}, "ground_state": {"method": "r²SCAN+U+rVV10", "program": "our DFT code", "energy_above_hull_meV_per_atom": 97, "magnetic_order": "antiferromagnetic", "kind_of_order_is_decided_in_this_method": false}, "notes_on_the_results": {"notes": ["Within 1.5 eV of the Fermi level the density of states, per eV and atom and averaged over about 0.1 eV, is highest (1.78) at −0.75 eV. It stays above half of that from −2.83 to −0.08 eV, which reaches beyond those 1.5 eV. Within 1.5 eV of the Fermi level it is lowest (0.000) at the upper end of that range.", "The remaining notes are on the crystal's structure and ground state.", "The crystal's relaxation began in space group R-3 with 12 atoms in the primitive cell, and didn't keep that symmetry.", "The magnetic order is undecided, since the lowest states are too close to rank with confidence.", "The electrons with a U may settle in several states, and this is the lowest that a search found in this cell.", "The ground state's Fermi level lies about 0.1 eV below a gap of about 2.7 eV, with 2 holes between them for every 24 atoms.", "The crystal comes out as a metal with its U, which suits insulators: a U favours moments, and an order of charges or orbitals that would open a gap can be missed."]}, "run_times": {"this_property": ["Our DFT code, r²SCAN+U+rVV10 single point with density of states (24 atoms, 96 k-points, 462-point k-mesh for the density of states, spin-polarised): 2.8 min on 16 vCPUs (AMD EPYC)."]}}